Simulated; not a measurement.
{"material": "amorphous Al₀.₆Zr₀.₄O₁.₇ on GaN", "family": "amorphous insulators on GaN and silicon carbide", "design": {"channel": "GaN", "host": "Al", "guest": "Zr", "share": 0.4, "nitrogen": 0}, "what": "one periodic stack of amorphous Al₀.₆Zr₀.₄O₁.₇ and GaN(0001), with two interfaces", "formula": "Al26Ga120Zr17H18N120O82", "method": "Quenched from the melt with the learned potential PET-MAD, and partly relaxed in r²SCAN with the channel's inner planes held. The barriers use this stack's line-up, HSE06 edges for the channel, and dielectric-dependent PBE0 edges for the vibrating glass. The channel is two mirrored halves, whose backs are capped with hydrogen and face each other across a gap.", "check_against_measurements": {"summary": "Barriers for holes were compared with 18 photoemission values from three groups, mostly of simple oxides on GaN. A change of insulator within one group's values was 0.63 eV off, against 1.03 eV for predicting no change, but among the metal oxides alone it was hardly better than predicting no change. Barriers for electrons failed the same check (1.6 eV off, no better than no change), and oxynitrides, the interface's own dipole and the other properties are unchecked.", "properties": {"barrier for holes": {"bar": "missed, with an error in a change of 0.63 eV, where 0.5 was allowed and predicting no change gives 1.03", "least_change_taken_as_resolved": "0.65 eV"}}, "failed": {"barrier for electrons": "an error in a change of 1.63 eV, against a bar of 0.50 and 1.60 for predicting no change"}}, "known_limit": "Against 12 measured cases on GaN and SiC, ten of this method's conduction edges were within about 0.8 eV, as often high as low. MgO's was about 3 eV too low, and that of an oxide of Al and Ti 1.5 eV too high. So a change in the barrier for electrons between insulators was no better than predicting none.", "caveats": ["By our own rule, a cell is partly crystallised if its cations' strongest Bragg peak is over half a perfect crystal's. Glassy ones have 0.15 to 0.4 of it, and some lie between.", "The hybrid's gaps of these glasses can miss those of real films by about 2 eV either way. Silica's is 9.9 eV against a measured 8.9 (Afanas'ev and Stesmans, 2000), and MgO's barriers on GaN are 2.3 eV for holes and 0.1 for electrons, against a measured 1.2 and 2.8 (Supardan and colleagues, 2019)."], "against_photoemission": "This very pair wasn't compared. In the check's Al₂O₃ on GaN, the insulator's conduction edge over the channel's valence edge is 0.13 eV above the median of 3 series of measurements (whose values span 0.8 eV), and the barrier for holes is within 0.1 eV of the median of 2 series of measurements (whose values span 0.8 eV). In the check's Al₀.₆₄Ti₀.₃₆O₁.₆₈ on GaN, the insulator's conduction edge over the channel's valence edge is 1.55 eV above one group's measured value, and the barrier for holes is 0.66 eV above one group's measured value. This design may miss by another amount.", "quench_ps": 13.8, "partly_crystallised": false, "strongest_bragg_peak_of_the_cations": 0.2, "barriers_ev": {"electrons": 2.48, "holes": 1.004}, "r2scan_gap_at_one_k_point_ev": 2.424, "largest_force_left_ev_angstrom": 0.041, "structure_from_learned_potential": {"lattice_angstrom": [[9.567, 5.524, 0.0], [-9.567, 5.524, 0.0], [0.0, 0.0, 45.308]], "sites_fractional": [["Ga", 0.0026, 0.4975, 0.6192], ["Ga", 0.1662, 0.8316, 0.6188], ["Ga", 0.0064, 0.004, 0.6219], ["Ga", 0.1637, 0.3293, 0.6179], ["Ga", 0.3369, 0.6714, 0.6194], ["Ga", 0.3324, 0.1683, 0.6186], ["Ga", 0.5037, 0.4986, 0.619], ["Ga", 0.6653, 0.8341, 0.6185], ["Ga", 0.5054, 0.0043, 0.6189], ["Ga", 0.6643, 0.3322, 0.6162], ["Ga", 0.8365, 0.6705, 0.6178], ["Ga", 0.8367, 0.1773, 0.6216], ["N", 0.1682, 0.6662, 0.605], ["N", 0.3347, 0.9999, 0.6066], ["N", 0.1661, 0.1637, 0.6038], ["N", 0.3354, 0.5017, 0.6072], ["N", 0.5009, 0.8357, 0.6045], ["N", 0.4975, 0.3336, 0.6033], ["N", 0.6678, 0.6682, 0.6046], ["N", 0.8365, 0.0048, 0.6088], ["N", 0.6696, 0.1669, 0.6038], ["N", 0.8362, 0.502, 0.606], ["N", 0.003, 0.8374, 0.605], ["N", 0.9999, 0.3341, 0.6039], ["Ga", 0.1668, 0.6664, 0.562], ["Ga", 0.3338, 0.0002, 0.5624], ["Ga", 0.1662, 0.1655, 0.5616], ["Ga", 0.3336, 0.5002, 0.5626], ["Ga", 0.4999, 0.8337, 0.5617], ["Ga", 0.4991, 0.3333, 0.5611], ["Ga", 0.6665, 0.6666, 0.5617], ["Ga", 0.8349, 0.0017, 0.5634], ["Ga", 0.6675, 0.1661, 0.5615], ["Ga", 0.8343, 0.5004, 0.562], ["Ga", 0.0008, 0.8349, 0.562], ["Ga", 0.9993, 0.333, 0.5616], ["N", 0.0, 0.5, 0.5478], ["N", 0.1667, 0.8333, 0.5478], ["N", 0.0, 0.0, 0.5478], ["N", 0.1667, 0.3333, 0.5478], ["N", 0.3333, 0.6667, 0.5478], ["N", 0.3333, 0.1667, 0.5478], ["N", 0.5, 0.5, 0.5478], ["N", 0.6667, 0.8333, 0.5478], ["N", 0.5, 0.0, 0.5478], ["N", 0.6667, 0.3333, 0.5478], ["N", 0.8333, 0.6667, 0.5478], ["N", 0.8333, 0.1667, 0.5478], ["Ga", 0.0, 0.5, 0.5046], ["Ga", 0.1667, 0.8333, 0.5046], ["Ga", 0.0, 0.0, 0.5046], ["Ga", 0.1667, 0.3333, 0.5046], ["Ga", 0.3333, 0.6667, 0.5046], ["Ga", 0.3333, 0.1667, 0.5046], ["Ga", 0.5, 0.5, 0.5046], ["Ga", 0.6667, 0.8333, 0.5046], ["Ga", 0.5, 0.0, 0.5046], ["Ga", 0.6667, 0.3333, 0.5046], ["Ga", 0.8333, 0.6667, 0.5046], ["Ga", 0.8333, 0.1667, 0.5046], ["N", 0.1667, 0.6667, 0.4905], ["N", 0.3333, 1.0, 0.4905], ["N", 0.1667, 0.1667, 0.4905], ["N", 0.3333, 0.5, 0.4905], ["N", 0.5, 0.8333, 0.4905], ["N", 0.5, 0.3333, 0.4905], ["N", 0.6667, 0.6667, 0.4905], ["N", 0.8333, 1.0, 0.4905], ["N", 0.6667, 0.1667, 0.4905], ["N", 0.8333, 0.5, 0.4905], ["N", 0.0, 0.8333, 0.4905], ["N", 1.0, 0.3333, 0.4905], ["Ga", 0.1667, 0.6667, 0.4473], ["Ga", 0.3333, 1.0, 0.4473], ["Ga", 0.1667, 0.1667, 0.4473], ["Ga", 0.3333, 0.5, 0.4473], ["Ga", 0.5, 0.8333, 0.4473], ["Ga", 0.5, 0.3333, 0.4473], ["Ga", 0.6667, 0.6667, 0.4473], ["Ga", 0.8333, 1.0, 0.4473], ["Ga", 0.6667, 0.1667, 0.4473], ["Ga", 0.8333, 0.5, 0.4473], ["Ga", 0.0, 0.8333, 0.4473], ["Ga", 1.0, 0.3333, 0.4473], ["N", 0.0, 0.5, 0.4332], ["N", 0.1667, 0.8333, 0.4332], ["N", 0.0, 0.0, 0.4332], ["N", 0.1667, 0.3333, 0.4332], ["N", 0.3333, 0.6667, 0.4332], ["N", 0.3333, 0.1667, 0.4332], ["N", 0.5, 0.5, 0.4332], ["N", 0.6667, 0.8333, 0.4332], ["N", 0.5, 0.0, 0.4332], ["N", 0.6667, 0.3333, 0.4332], ["N", 0.8333, 0.6667, 0.4332], ["N", 0.8333, 0.1667, 0.4332], ["Ga", 0.0, 0.5, 0.39], ["Ga", 0.1667, 0.8333, 0.39], ["Ga", 0.0, 0.0, 0.39], ["Ga", 0.1667, 0.3333, 0.39], ["Ga", 0.3333, 0.6667, 0.39], ["Ga", 0.3333, 0.1667, 0.39], ["Ga", 0.5, 0.5, 0.39], ["Ga", 0.6667, 0.8333, 0.39], ["Ga", 0.5, 0.0, 0.39], ["Ga", 0.6667, 0.3333, 0.39], ["Ga", 0.8333, 0.6667, 0.39], ["Ga", 0.8333, 0.1667, 0.39], ["N", 0.1667, 0.6667, 0.3758], ["N", 0.3333, 1.0, 0.3758], ["N", 0.1667, 0.1667, 0.3758], ["N", 0.3333, 0.5, 0.3758], ["N", 0.5, 0.8333, 0.3758], ["N", 0.5, 0.3333, 0.3758], ["N", 0.6667, 0.6667, 0.3758], ["N", 0.8333, 1.0, 0.3758], ["N", 0.6667, 0.1667, 0.3758], ["N", 0.8333, 0.5, 0.3758], ["N", 0.0, 0.8333, 0.3758], ["N", 1.0, 0.3333, 0.3758], ["H", 0.3333, 1.0, 0.3533], ["H", 0.1667, 0.1667, 0.3533], ["H", 0.3333, 0.5, 0.3533], ["H", 0.5, 0.8333, 0.3533], ["H", 0.6667, 0.6667, 0.3533], ["H", 0.6667, 0.1667, 0.3533], ["H", 0.8333, 0.5, 0.3533], ["H", 0.0, 0.8333, 0.3533], ["H", 1.0, 0.3333, 0.3533], ["Ga", 0.0029, 0.5101, 0.9978], ["Ga", 0.1679, 0.8366, 0.998], ["Ga", 0.0008, 0.9985, 0.0033], ["Ga", 0.169, 0.3354, 0.0004], ["Ga", 0.3372, 0.6771, 0.9986], ["Ga", 0.3393, 0.1656, 0.0002], ["Ga", 0.5032, 0.5025, 0.0019], ["Ga", 0.6669, 0.8323, 0.0021], ["Ga", 0.5081, 0.0046, 0.0002], ["Ga", 0.671, 0.3348, 0.9998], ["Ga", 0.8334, 0.6681, 0.0005], ["Ga", 0.838, 0.1697, 0.9997], ["N", 0.1695, 0.6716, 0.0134], ["N", 0.3374, 0.9995, 0.0137], ["N", 0.1717, 0.1687, 0.0144], ["N", 0.3344, 0.5059, 0.0128], ["N", 0.5023, 0.8363, 0.015], ["N", 0.5032, 0.334, 0.0141], ["N", 0.6684, 0.6673, 0.0158], ["N", 0.8333, 0.0017, 0.0148], ["N", 0.6731, 0.1709, 0.0148], ["N", 0.8352, 0.5023, 0.0141], ["N", 0.0014, 0.8316, 0.0146], ["N", 0.0039, 0.3407, 0.0126], ["Ga", 0.167, 0.6673, 0.0565], ["Ga", 0.3337, 0.9993, 0.0569], ["Ga", 0.1681, 0.1674, 0.0575], ["Ga", 0.3334, 0.5016, 0.0568], ["Ga", 0.4996, 0.8335, 0.0575], ["Ga", 0.5008, 0.333, 0.0573], ["Ga", 0.6674, 0.6668, 0.0581], ["Ga", 0.8328, 0.0005, 0.0577], ["Ga", 0.6675, 0.1672, 0.0574], ["Ga", 0.8338, 0.5001, 0.057], ["Ga", 0.0005, 0.8321, 0.0575], ["Ga", 0.0003, 0.335, 0.0565], ["N", 0.0, 0.5, 0.0714], ["N", 0.1667, 0.8333, 0.0714], ["N", 0.0, 0.0, 0.0714], ["N", 0.1667, 0.3333, 0.0714], ["N", 0.3333, 0.6667, 0.0714], ["N", 0.3333, 0.1667, 0.0714], ["N", 0.5, 0.5, 0.0714], ["N", 0.6667, 0.8333, 0.0714], ["N", 0.5, 0.0, 0.0714], ["N", 0.6667, 0.3333, 0.0714], ["N", 0.8333, 0.6667, 0.0714], ["N", 0.8333, 0.1667, 0.0714], ["Ga", 0.0, 0.5, 0.1146], ["Ga", 0.1667, 0.8333, 0.1146], ["Ga", 0.0, 0.0, 0.1146], ["Ga", 0.1667, 0.3333, 0.1146], ["Ga", 0.3333, 0.6667, 0.1146], ["Ga", 0.3333, 0.1667, 0.1146], ["Ga", 0.5, 0.5, 0.1146], ["Ga", 0.6667, 0.8333, 0.1146], ["Ga", 0.5, 0.0, 0.1146], ["Ga", 0.6667, 0.3333, 0.1146], ["Ga", 0.8333, 0.6667, 0.1146], ["Ga", 0.8333, 0.1667, 0.1146], ["N", 0.1667, 0.6667, 0.1288], ["N", 0.3333, 1.0, 0.1288], ["N", 0.1667, 0.1667, 0.1288], ["N", 0.3333, 0.5, 0.1288], ["N", 0.5, 0.8333, 0.1288], ["N", 0.5, 0.3333, 0.1288], ["N", 0.6667, 0.6667, 0.1288], ["N", 0.8333, 1.0, 0.1288], ["N", 0.6667, 0.1667, 0.1288], ["N", 0.8333, 0.5, 0.1288], ["N", 0.0, 0.8333, 0.1288], ["N", 1.0, 0.3333, 0.1288], ["Ga", 0.1667, 0.6667, 0.172], ["Ga", 0.3333, 1.0, 0.172], ["Ga", 0.1667, 0.1667, 0.172], ["Ga", 0.3333, 0.5, 0.172], ["Ga", 0.5, 0.8333, 0.172], ["Ga", 0.5, 0.3333, 0.172], ["Ga", 0.6667, 0.6667, 0.172], ["Ga", 0.8333, 1.0, 0.172], ["Ga", 0.6667, 0.1667, 0.172], ["Ga", 0.8333, 0.5, 0.172], ["Ga", 0.0, 0.8333, 0.172], ["Ga", 1.0, 0.3333, 0.172], ["N", 0.0, 0.5, 0.1861], ["N", 0.1667, 0.8333, 0.1861], ["N", 0.0, 0.0, 0.1861], ["N", 0.1667, 0.3333, 0.1861], ["N", 0.3333, 0.6667, 0.1861], ["N", 0.3333, 0.1667, 0.1861], ["N", 0.5, 0.5, 0.1861], ["N", 0.6667, 0.8333, 0.1861], ["N", 0.5, 0.0, 0.1861], ["N", 0.6667, 0.3333, 0.1861], ["N", 0.8333, 0.6667, 0.1861], ["N", 0.8333, 0.1667, 0.1861], ["Ga", 0.0, 0.5, 0.2293], ["Ga", 0.1667, 0.8333, 0.2293], ["Ga", 0.0, 0.0, 0.2293], ["Ga", 0.1667, 0.3333, 0.2293], ["Ga", 0.3333, 0.6667, 0.2293], ["Ga", 0.3333, 0.1667, 0.2293], ["Ga", 0.5, 0.5, 0.2293], ["Ga", 0.6667, 0.8333, 0.2293], ["Ga", 0.5, 0.0, 0.2293], ["Ga", 0.6667, 0.3333, 0.2293], ["Ga", 0.8333, 0.6667, 0.2293], ["Ga", 0.8333, 0.1667, 0.2293], ["N", 0.1667, 0.6667, 0.2434], ["N", 0.3333, 1.0, 0.2434], ["N", 0.1667, 0.1667, 0.2434], ["N", 0.3333, 0.5, 0.2434], ["N", 0.5, 0.8333, 0.2434], ["N", 0.5, 0.3333, 0.2434], ["N", 0.6667, 0.6667, 0.2434], ["N", 0.8333, 1.0, 0.2434], ["N", 0.6667, 0.1667, 0.2434], ["N", 0.8333, 0.5, 0.2434], ["N", 0.0, 0.8333, 0.2434], ["N", 1.0, 0.3333, 0.2434], ["H", 0.3333, 1.0, 0.2659], ["H", 0.1667, 0.1667, 0.2659], ["H", 0.3333, 0.5, 0.2659], ["H", 0.5, 0.8333, 0.2659], ["H", 0.6667, 0.6667, 0.2659], ["H", 0.6667, 0.1667, 0.2659], ["H", 0.8333, 0.5, 0.2659], ["H", 0.0, 0.8333, 0.2659], ["H", 1.0, 0.3333, 0.2659], ["O", 0.1284, 0.7881, 0.6595], ["Al", 0.5056, 0.8421, 0.6771], ["O", 0.7828, 0.5052, 0.8401], ["O", 0.1826, 0.1297, 0.9195], ["O", 0.0068, 0.5665, 0.9586], ["Zr", 0.7921, 0.8525, 0.8743], ["Al", 0.0739, 0.3209, 0.7452], ["O", 0.3878, 0.464, 0.9069], ["O", 0.171, 0.3111, 0.9589], ["O", 0.3571, 0.1628, 0.9589], ["Al", 0.8288, 0.5844, 0.8005], ["Al", 0.7112, 0.1894, 0.9411], ["Zr", 0.5996, 0.3112, 0.8461], ["O", 0.1449, 0.6198, 0.7114], ["O", 0.9648, 0.0284, 0.8539], ["Al", 0.8637, 0.0113, 0.7787], ["Al", 0.6447, 0.1733, 0.6775], ["O", 0.051, 0.2949, 0.7072], ["Al", 0.5409, 0.5491, 0.8865], ["O", 0.3943, 0.4915, 0.81], ["Zr", 0.0738, 0.9569, 0.8286], ["O", 0.1513, 0.7727, 0.7617], ["O", 0.7946, 0.4215, 0.7803], ["O", 0.5244, 0.8662, 0.7143], ["O", 0.427, 0.9738, 0.7985], ["O", 0.0384, 0.4985, 0.6598], ["O", 0.365, 0.3374, 0.7027], ["O", 0.2082, 0.9914, 0.7899], ["O", 0.9136, 0.7792, 0.859], ["O", 0.539, 0.0034, 0.6597], ["Al", 0.983, 0.4088, 0.8924], ["O", 0.0138, 0.5035, 0.8592], ["O", 0.7082, 0.1433, 0.7116], ["O", 0.2827, 0.9262, 0.9075], ["O", 0.6353, 0.7882, 0.9623], ["O", 0.5616, 0.0241, 0.961], ["O", 0.5035, 0.4965, 0.9609], ["Zr", 0.4231, 0.3666, 0.7442], ["O", 0.696, 0.6368, 0.8013], ["Al", 0.9475, 0.6286, 0.8572], ["Al", 0.425, 0.7494, 0.864], ["O", 0.9574, 0.9289, 0.7879], ["O", 0.2753, 0.6649, 0.8419], ["O", 0.8076, 0.0686, 0.8085], ["Al", 0.9495, 0.3523, 0.6861], ["O", 0.9856, 0.99, 0.9633], ["Zr", 0.8619, 0.2754, 0.7925], ["O", 0.1816, 0.1773, 0.8287], ["O", 0.5549, 0.7952, 0.8087], ["O", 0.556, 0.6823, 0.8585], ["Al", 0.6703, 0.6685, 0.6727], ["Al", 0.3893, 0.1109, 0.7917], ["O", 0.8599, 0.4151, 0.7124], ["Al", 0.7869, 0.0949, 0.8869], ["Zr", 0.2338, 0.7855, 0.803], ["Zr", 0.6972, 0.6848, 0.7506], ["O", 0.667, 0.5322, 0.911], ["O", 0.4406, 0.2506, 0.817], ["Al", 0.3409, 0.3432, 0.8348], ["O", 0.6373, 0.7372, 0.9097], ["Al", 0.4883, 0.3189, 0.6759], ["O", 0.8369, 0.7067, 0.6583], ["O", 0.498, 0.4255, 0.8575], ["Al", 0.1688, 0.6615, 0.6748], ["Zr", 0.6031, 0.9883, 0.8196], ["O", 0.4624, 0.9212, 0.8558], ["Al", 0.0003, 0.8207, 0.6768], ["Zr", 0.0033, 0.1259, 0.9366], ["Zr", 0.0695, 0.901, 0.7527], ["Zr", 0.1623, 0.1853, 0.6872], ["Al", 0.0571, 0.2176, 0.8475], ["O", 0.6303, 0.4656, 0.7398], ["O", 0.0158, 0.4294, 0.7614], ["O", 0.5456, 0.2365, 0.703], ["Zr", 0.8304, 0.5166, 0.9315], ["O", 0.1141, 0.2759, 0.6554], ["O", 0.2603, 0.6376, 0.7858], ["O", 0.6987, 0.3288, 0.9595], ["O", 0.6151, 0.2917, 0.6544], ["O", 0.339, 0.7133, 0.6607], ["O", 0.3893, 0.7514, 0.9023], ["Al", 0.3366, 0.5409, 0.7773], ["O", 0.883, 0.6805, 0.7627], ["O", 0.7043, 0.7069, 0.7089], ["O", 0.8213, 0.2288, 0.6605], ["O", 0.2173, 0.3844, 0.8562], ["O", 0.2434, 0.3779, 0.7583], ["O", 0.1293, 0.0718, 0.7265], ["O", 0.7064, 0.9662, 0.8601], ["O", 0.7968, 0.6501, 0.9601], ["O", 0.1705, 0.8596, 0.9576], ["O", 0.3455, 0.73, 0.9584], ["O", 0.455, 0.2103, 0.7594], ["Zr", 0.6707, 0.2888, 0.7388], ["O", 0.0156, 0.696, 0.8176], ["Al", 0.5583, 0.6435, 0.8189], ["O", 0.8559, 0.9975, 0.9076], ["Al", 0.2424, 0.0139, 0.9356], ["O", 0.2245, 0.9298, 0.8464], ["O", 0.5474, 0.4974, 0.6597], ["O", 0.9549, 0.2409, 0.8802], ["O", 0.4871, 0.5818, 0.7563], ["O", 0.6191, 0.7888, 0.6587], ["Al", 0.1495, 0.4877, 0.8409], ["Al", 0.656, 0.9973, 0.7354], ["Al", 0.6502, 0.647, 0.9423], ["O", 0.6757, 0.1289, 0.7652], ["O", 0.7359, 0.9043, 0.7529], ["O", 0.3267, 0.1929, 0.6588], ["O", 0.654, 0.0598, 0.9121], ["O", 0.8554, 0.1753, 0.958], ["O", 0.8212, 0.3382, 0.9122], ["O", 0.4888, 0.1702, 0.8758], ["Al", 0.3645, 0.992, 0.8724], ["O", 0.9505, 0.1774, 0.7641], ["O", 0.026, 0.3298, 0.8209], ["Zr", 0.5366, 0.8566, 0.9337], ["O", 0.0091, 0.7837, 0.7136], ["Zr", 0.3399, 0.3325, 0.9372], ["Zr", 0.1861, 0.6961, 0.9266], ["Zr", 0.0002, 0.5862, 0.7397], ["O", 0.1312, 0.5091, 0.9135], ["O", 0.9765, 0.6356, 0.9007], ["O", 0.0361, 0.9892, 0.6634], ["O", 0.6933, 0.2113, 0.8262]]}, "structure_after_r2scan": {"lattice_angstrom": [[9.567, 5.524, 0.0], [-9.567, 5.524, 0.0], [0.0, 0.0, 45.308]], "sites_fractional": [["Ga", 0.0008, 0.4954, 0.6193], ["Ga", 0.1639, 0.8288, 0.6192], ["Ga", 0.0049, 0.0024, 0.6224], ["Ga", 0.1594, 0.3243, 0.6185], ["Ga", 0.334, 0.6685, 0.6195], ["Ga", 0.3303, 0.1662, 0.6188], ["Ga", 0.5011, 0.4957, 0.6194], ["Ga", 0.6634, 0.8316, 0.6189], ["Ga", 0.5038, 0.002, 0.619], ["Ga", 0.6616, 0.329, 0.6167], ["Ga", 0.8345, 0.6682, 0.6181], ["Ga", 0.8351, 0.1754, 0.622], ["N", 0.1664, 0.6643, 0.605], ["N", 0.3328, 0.9975, 0.6068], ["N", 0.1642, 0.1609, 0.6037], ["N", 0.3321, 0.4981, 0.6076], ["N", 0.499, 0.8328, 0.6046], ["N", 0.4956, 0.3319, 0.6033], ["N", 0.6655, 0.6656, 0.6049], ["N", 0.8345, 0.0025, 0.609], ["N", 0.6679, 0.1648, 0.6039], ["N", 0.8339, 0.4995, 0.6063], ["N", 0.001, 0.8351, 0.6052], ["N", 0.9978, 0.3323, 0.6039], ["Ga", 0.1666, 0.6663, 0.562], ["Ga", 0.3334, 0.9999, 0.5626], ["Ga", 0.166, 0.1653, 0.5617], ["Ga", 0.3331, 0.4995, 0.5629], ["Ga", 0.4998, 0.8335, 0.5618], ["Ga", 0.4989, 0.3331, 0.5612], ["Ga", 0.6663, 0.6664, 0.5619], ["Ga", 0.8346, 0.0016, 0.5636], ["Ga", 0.6674, 0.1659, 0.5617], ["Ga", 0.8339, 0.5001, 0.5623], ["Ga", 0.0006, 0.8347, 0.5622], ["Ga", 0.999, 0.3327, 0.5618], ["N", 0.0, 0.5, 0.5478], ["N", 0.1667, 0.8333, 0.5478], ["N", 0.0, 0.0, 0.5478], ["N", 0.1667, 0.3333, 0.5478], ["N", 0.3333, 0.6667, 0.5478], ["N", 0.3333, 0.1667, 0.5478], ["N", 0.5, 0.5, 0.5478], ["N", 0.6667, 0.8333, 0.5478], ["N", 0.5, 0.0, 0.5478], ["N", 0.6667, 0.3333, 0.5478], ["N", 0.8333, 0.6667, 0.5478], ["N", 0.8333, 0.1667, 0.5478], ["Ga", 0.0, 0.5, 0.5046], ["Ga", 0.1667, 0.8333, 0.5046], ["Ga", 0.0, 0.0, 0.5046], ["Ga", 0.1667, 0.3333, 0.5046], ["Ga", 0.3333, 0.6667, 0.5046], ["Ga", 0.3333, 0.1667, 0.5046], ["Ga", 0.5, 0.5, 0.5046], ["Ga", 0.6667, 0.8333, 0.5046], ["Ga", 0.5, 0.0, 0.5046], ["Ga", 0.6667, 0.3333, 0.5046], ["Ga", 0.8333, 0.6667, 0.5046], ["Ga", 0.8333, 0.1667, 0.5046], ["N", 0.1667, 0.6667, 0.4905], ["N", 0.3333, 1.0, 0.4905], ["N", 0.1667, 0.1667, 0.4905], ["N", 0.3333, 0.5, 0.4905], ["N", 0.5, 0.8333, 0.4905], ["N", 0.5, 0.3333, 0.4905], ["N", 0.6667, 0.6667, 0.4905], ["N", 0.8333, 1.0, 0.4905], ["N", 0.6667, 0.1667, 0.4905], ["N", 0.8333, 0.5, 0.4905], ["N", 0.0, 0.8333, 0.4905], ["N", 1.0, 0.3333, 0.4905], ["Ga", 0.1667, 0.6667, 0.4473], ["Ga", 0.3333, 1.0, 0.4473], ["Ga", 0.1667, 0.1667, 0.4473], ["Ga", 0.3333, 0.5, 0.4473], ["Ga", 0.5, 0.8333, 0.4473], ["Ga", 0.5, 0.3333, 0.4473], ["Ga", 0.6667, 0.6667, 0.4473], ["Ga", 0.8333, 1.0, 0.4473], ["Ga", 0.6667, 0.1667, 0.4473], ["Ga", 0.8333, 0.5, 0.4473], ["Ga", 0.0, 0.8333, 0.4473], ["Ga", 1.0, 0.3333, 0.4473], ["N", 0.0, 0.5, 0.4332], ["N", 0.1667, 0.8333, 0.4332], ["N", 0.0, 0.0, 0.4332], ["N", 0.1667, 0.3333, 0.4332], ["N", 0.3333, 0.6667, 0.4332], ["N", 0.3333, 0.1667, 0.4332], ["N", 0.5, 0.5, 0.4332], ["N", 0.6667, 0.8333, 0.4332], ["N", 0.5, 0.0, 0.4332], ["N", 0.6667, 0.3333, 0.4332], ["N", 0.8333, 0.6667, 0.4332], ["N", 0.8333, 0.1667, 0.4332], ["Ga", 0.0, 0.5, 0.39], ["Ga", 0.1667, 0.8333, 0.39], ["Ga", 0.0, 0.0, 0.39], ["Ga", 0.1667, 0.3333, 0.39], ["Ga", 0.3333, 0.6667, 0.39], ["Ga", 0.3333, 0.1667, 0.39], ["Ga", 0.5, 0.5, 0.39], ["Ga", 0.6667, 0.8333, 0.39], ["Ga", 0.5, 0.0, 0.39], ["Ga", 0.6667, 0.3333, 0.39], ["Ga", 0.8333, 0.6667, 0.39], ["Ga", 0.8333, 0.1667, 0.39], ["N", 0.1667, 0.6667, 0.3758], ["N", 0.3333, 1.0, 0.3758], ["N", 0.1667, 0.1667, 0.3758], ["N", 0.3333, 0.5, 0.3758], ["N", 0.5, 0.8333, 0.3758], ["N", 0.5, 0.3333, 0.3758], ["N", 0.6667, 0.6667, 0.3758], ["N", 0.8333, 1.0, 0.3758], ["N", 0.6667, 0.1667, 0.3758], ["N", 0.8333, 0.5, 0.3758], ["N", 0.0, 0.8333, 0.3758], ["N", 1.0, 0.3333, 0.3758], ["H", 0.3333, 1.0, 0.3533], ["H", 0.1667, 0.1667, 0.3533], ["H", 0.3333, 0.5, 0.3533], ["H", 0.5, 0.8333, 0.3533], ["H", 0.6667, 0.6667, 0.3533], ["H", 0.6667, 0.1667, 0.3533], ["H", 0.8333, 0.5, 0.3533], ["H", 0.0, 0.8333, 0.3533], ["H", 1.0, 0.3333, 0.3533], ["Ga", 0.001, 0.5098, 0.9973], ["Ga", 0.1663, 0.8358, 0.9982], ["Ga", 0.9994, 0.9977, 0.0028], ["Ga", 0.1667, 0.3339, 0.0], ["Ga", 0.3351, 0.6759, 0.9988], ["Ga", 0.3375, 0.164, 0.9998], ["Ga", 0.5008, 0.5012, 0.0018], ["Ga", 0.6658, 0.8311, 0.0018], ["Ga", 0.5065, 0.0034, 0.0002], ["Ga", 0.6695, 0.3335, 0.9996], ["Ga", 0.8315, 0.6669, 1.0], ["Ga", 0.8363, 0.1687, 0.9995], ["N", 0.1675, 0.6706, 0.0134], ["N", 0.3363, 0.9988, 0.0137], ["N", 0.1703, 0.1678, 0.0142], ["N", 0.3323, 0.5044, 0.0129], ["N", 0.5014, 0.8353, 0.0149], ["N", 0.5017, 0.3329, 0.0138], ["N", 0.6668, 0.666, 0.0156], ["N", 0.8323, 0.0011, 0.0145], ["N", 0.6718, 0.1699, 0.0147], ["N", 0.8336, 0.5015, 0.0138], ["N", 0.9993, 0.8307, 0.0144], ["N", 0.0022, 0.34, 0.0124], ["Ga", 0.1665, 0.6672, 0.0565], ["Ga", 0.3336, 0.9993, 0.0569], ["Ga", 0.1679, 0.1673, 0.0573], ["Ga", 0.3329, 0.5012, 0.0568], ["Ga", 0.4997, 0.8335, 0.0574], ["Ga", 0.5006, 0.3328, 0.0571], ["Ga", 0.6673, 0.6667, 0.058], ["Ga", 0.8326, 0.0004, 0.0575], ["Ga", 0.6674, 0.1671, 0.0573], ["Ga", 0.8336, 0.5001, 0.0568], ["Ga", 0.0, 0.832, 0.0573], ["Ga", 0.0001, 0.335, 0.0564], ["N", 0.0, 0.5, 0.0714], ["N", 0.1667, 0.8333, 0.0714], ["N", 0.0, 0.0, 0.0714], ["N", 0.1667, 0.3333, 0.0714], ["N", 0.3333, 0.6667, 0.0714], ["N", 0.3333, 0.1667, 0.0714], ["N", 0.5, 0.5, 0.0714], ["N", 0.6667, 0.8333, 0.0714], ["N", 0.5, 0.0, 0.0714], ["N", 0.6667, 0.3333, 0.0714], ["N", 0.8333, 0.6667, 0.0714], ["N", 0.8333, 0.1667, 0.0714], ["Ga", 0.0, 0.5, 0.1146], ["Ga", 0.1667, 0.8333, 0.1146], ["Ga", 0.0, 0.0, 0.1146], ["Ga", 0.1667, 0.3333, 0.1146], ["Ga", 0.3333, 0.6667, 0.1146], ["Ga", 0.3333, 0.1667, 0.1146], ["Ga", 0.5, 0.5, 0.1146], ["Ga", 0.6667, 0.8333, 0.1146], ["Ga", 0.5, 0.0, 0.1146], ["Ga", 0.6667, 0.3333, 0.1146], ["Ga", 0.8333, 0.6667, 0.1146], ["Ga", 0.8333, 0.1667, 0.1146], ["N", 0.1667, 0.6667, 0.1288], ["N", 0.3333, 1.0, 0.1288], ["N", 0.1667, 0.1667, 0.1288], ["N", 0.3333, 0.5, 0.1288], ["N", 0.5, 0.8333, 0.1288], ["N", 0.5, 0.3333, 0.1288], ["N", 0.6667, 0.6667, 0.1288], ["N", 0.8333, 1.0, 0.1288], ["N", 0.6667, 0.1667, 0.1288], ["N", 0.8333, 0.5, 0.1288], ["N", 0.0, 0.8333, 0.1288], ["N", 1.0, 0.3333, 0.1288], ["Ga", 0.1667, 0.6667, 0.172], ["Ga", 0.3333, 1.0, 0.172], ["Ga", 0.1667, 0.1667, 0.172], ["Ga", 0.3333, 0.5, 0.172], ["Ga", 0.5, 0.8333, 0.172], ["Ga", 0.5, 0.3333, 0.172], ["Ga", 0.6667, 0.6667, 0.172], ["Ga", 0.8333, 1.0, 0.172], ["Ga", 0.6667, 0.1667, 0.172], ["Ga", 0.8333, 0.5, 0.172], ["Ga", 0.0, 0.8333, 0.172], ["Ga", 1.0, 0.3333, 0.172], ["N", 0.0, 0.5, 0.1861], ["N", 0.1667, 0.8333, 0.1861], ["N", 0.0, 0.0, 0.1861], ["N", 0.1667, 0.3333, 0.1861], ["N", 0.3333, 0.6667, 0.1861], ["N", 0.3333, 0.1667, 0.1861], ["N", 0.5, 0.5, 0.1861], ["N", 0.6667, 0.8333, 0.1861], ["N", 0.5, 0.0, 0.1861], ["N", 0.6667, 0.3333, 0.1861], ["N", 0.8333, 0.6667, 0.1861], ["N", 0.8333, 0.1667, 0.1861], ["Ga", 0.0, 0.5, 0.2293], ["Ga", 0.1667, 0.8333, 0.2293], ["Ga", 0.0, 0.0, 0.2293], ["Ga", 0.1667, 0.3333, 0.2293], ["Ga", 0.3333, 0.6667, 0.2293], ["Ga", 0.3333, 0.1667, 0.2293], ["Ga", 0.5, 0.5, 0.2293], ["Ga", 0.6667, 0.8333, 0.2293], ["Ga", 0.5, 0.0, 0.2293], ["Ga", 0.6667, 0.3333, 0.2293], ["Ga", 0.8333, 0.6667, 0.2293], ["Ga", 0.8333, 0.1667, 0.2293], ["N", 0.1667, 0.6667, 0.2434], ["N", 0.3333, 1.0, 0.2434], ["N", 0.1667, 0.1667, 0.2434], ["N", 0.3333, 0.5, 0.2434], ["N", 0.5, 0.8333, 0.2434], ["N", 0.5, 0.3333, 0.2434], ["N", 0.6667, 0.6667, 0.2434], ["N", 0.8333, 1.0, 0.2434], ["N", 0.6667, 0.1667, 0.2434], ["N", 0.8333, 0.5, 0.2434], ["N", 0.0, 0.8333, 0.2434], ["N", 1.0, 0.3333, 0.2434], ["H", 0.3333, 1.0, 0.2659], ["H", 0.1667, 0.1667, 0.2659], ["H", 0.3333, 0.5, 0.2659], ["H", 0.5, 0.8333, 0.2659], ["H", 0.6667, 0.6667, 0.2659], ["H", 0.6667, 0.1667, 0.2659], ["H", 0.8333, 0.5, 0.2659], ["H", 0.0, 0.8333, 0.2659], ["H", 1.0, 0.3333, 0.2659], ["O", 0.1246, 0.7817, 0.6598], ["Al", 0.5008, 0.8377, 0.6771], ["O", 0.7672, 0.4981, 0.839], ["O", 0.1768, 0.1265, 0.9189], ["O", 0.0033, 0.5645, 0.958], ["Zr", 0.7818, 0.8468, 0.874], ["Al", 0.0558, 0.3083, 0.7452], ["O", 0.374, 0.4546, 0.906], ["O", 0.1655, 0.3076, 0.9587], ["O", 0.3509, 0.1585, 0.9585], ["Al", 0.8135, 0.576, 0.8], ["Al", 0.7072, 0.186, 0.9407], ["Zr", 0.586, 0.3018, 0.8459], ["O", 0.1382, 0.6092, 0.7119], ["O", 0.9506, 0.023, 0.8527], ["Al", 0.8477, 0.9984, 0.7781], ["Al", 0.6381, 0.1701, 0.6779], ["O", 0.0419, 0.2886, 0.7069], ["Al", 0.5303, 0.5424, 0.8866], ["O", 0.3908, 0.4777, 0.8086], ["Zr", 0.0594, 0.9504, 0.8285], ["O", 0.1411, 0.7545, 0.7642], ["O", 0.7767, 0.4112, 0.78], ["O", 0.5116, 0.8606, 0.7142], ["O", 0.4083, 0.9593, 0.799], ["O", 0.0367, 0.494, 0.6598], ["O", 0.3521, 0.3259, 0.7037], ["O", 0.1947, 0.9848, 0.7896], ["O", 0.9019, 0.7736, 0.8582], ["O", 0.5353, 0.9992, 0.6597], ["Al", 0.9773, 0.4085, 0.8902], ["O", 0.9983, 0.4928, 0.8558], ["O", 0.6993, 0.1378, 0.712], ["O", 0.2676, 0.9176, 0.9071], ["O", 0.6343, 0.7868, 0.9619], ["O", 0.557, 0.0215, 0.9608], ["O", 0.4954, 0.4941, 0.9609], ["Zr", 0.4041, 0.355, 0.7456], ["O", 0.6838, 0.634, 0.8006], ["Al", 0.932, 0.6183, 0.8566], ["Al", 0.4124, 0.7438, 0.8651], ["O", 0.9449, 0.9208, 0.7878], ["O", 0.2564, 0.6701, 0.8455], ["O", 0.786, 0.0521, 0.8072], ["Al", 0.9418, 0.3492, 0.6863], ["O", 0.9831, 0.9879, 0.9628], ["Zr", 0.8448, 0.2622, 0.7926], ["O", 0.1749, 0.1695, 0.8309], ["O", 0.5253, 0.7783, 0.8087], ["O", 0.5408, 0.6741, 0.8584], ["Al", 0.6667, 0.6638, 0.6734], ["Al", 0.377, 0.0996, 0.7914], ["O", 0.8493, 0.4115, 0.7112], ["Al", 0.782, 0.0906, 0.8865], ["Zr", 0.2163, 0.7745, 0.8068], ["Zr", 0.6757, 0.6728, 0.7511], ["O", 0.6525, 0.5192, 0.9115], ["O", 0.4307, 0.2404, 0.8164], ["Al", 0.3306, 0.3374, 0.8351], ["O", 0.6288, 0.7275, 0.9093], ["Al", 0.4789, 0.3133, 0.6765], ["O", 0.8325, 0.6998, 0.6588], ["O", 0.488, 0.4191, 0.8573], ["Al", 0.1655, 0.6559, 0.6756], ["Zr", 0.5868, 0.9769, 0.82], ["O", 0.454, 0.9177, 0.8569], ["Al", 0.9962, 0.8131, 0.6775], ["Zr", 0.998, 0.1228, 0.936], ["Zr", 0.0581, 0.8873, 0.7535], ["Zr", 0.1502, 0.1758, 0.6877], ["Al", 0.0494, 0.2159, 0.8475], ["O", 0.6099, 0.4569, 0.7413], ["O", 0.9946, 0.4144, 0.7604], ["O", 0.5382, 0.2325, 0.703], ["Zr", 0.8221, 0.5099, 0.9308], ["O", 0.0937, 0.2539, 0.6545], ["O", 0.2078, 0.5785, 0.7964], ["O", 0.6953, 0.3248, 0.9592], ["O", 0.6045, 0.2844, 0.6543], ["O", 0.3348, 0.7084, 0.6607], ["O", 0.3865, 0.7505, 0.9035], ["Al", 0.3142, 0.5237, 0.7792], ["O", 0.8705, 0.6732, 0.7621], ["O", 0.7012, 0.7008, 0.7095], ["O", 0.814, 0.2267, 0.6605], ["O", 0.2086, 0.3891, 0.8525], ["O", 0.2234, 0.3629, 0.7593], ["O", 0.1098, 0.0544, 0.7259], ["O", 0.6954, 0.9597, 0.8601], ["O", 0.791, 0.6449, 0.9598], ["O", 0.1662, 0.8576, 0.9579], ["O", 0.3415, 0.7265, 0.9588], ["O", 0.4397, 0.1976, 0.7588], ["Zr", 0.6564, 0.2802, 0.7396], ["O", 1.0, 0.6899, 0.8172], ["Al", 0.5447, 0.6353, 0.819], ["O", 0.8501, 0.992, 0.9072], ["Al", 0.2339, 0.0098, 0.9354], ["O", 0.212, 0.9171, 0.8452], ["O", 0.5403, 0.4929, 0.6605], ["O", 0.951, 0.237, 0.8804], ["O", 0.463, 0.5756, 0.7559], ["O", 0.6165, 0.7853, 0.6592], ["Al", 0.1404, 0.4901, 0.8345], ["Al", 0.6419, 0.9901, 0.7357], ["Al", 0.644, 0.6414, 0.9422], ["O", 0.6547, 0.1175, 0.7651], ["O", 0.7174, 0.892, 0.7529], ["O", 0.3186, 0.1905, 0.6587], ["O", 0.6508, 0.0566, 0.9119], ["O", 0.8516, 0.1722, 0.9578], ["O", 0.8158, 0.3339, 0.9112], ["O", 0.471, 0.1623, 0.8757], ["Al", 0.3501, 0.9838, 0.8722], ["O", 0.93, 0.1629, 0.763], ["O", 0.0041, 0.31, 0.8202], ["Zr", 0.5341, 0.8549, 0.934], ["O", 0.0071, 0.7711, 0.7139], ["Zr", 0.3346, 0.3284, 0.937], ["Zr", 0.1836, 0.694, 0.9273], ["Zr", 0.9888, 0.578, 0.7392], ["O", 0.1242, 0.5119, 0.9115], ["O", 0.9574, 0.6226, 0.8985], ["O", 0.0311, 0.9799, 0.6636], ["O", 0.6772, 0.199, 0.8261]]}, "definitions": "The barrier for holes is the channel's valence edge less the insulator's, and that for electrons is the insulator's conduction edge less the channel's. By our own rule, the glass's valence edge passes over one filled level for every 20 anions, which in oxides usually puts it 0.2 to 0.7 eV under the highest, and with nitrogen can put it further. Its conduction edge passes over up to as many empty levels that are spread over fewer than ten atoms.", "run_times": ["r²SCAN and HSE06 on the channel's crystal (4 atoms): 11 s on 16 vCPUs (Intel Xeon).", "melt, quench and vibrations of the glass with PET-MAD, 6 runs (108 atoms): 985 to 3,198 s each on 4 vCPUs (AMD EPYC, Intel Xeon).", "r²SCAN relaxation of the glass in the DFT code, 6 runs (108 atoms): 69 to 282 s each on 16 vCPUs (AMD EPYC, Intel Xeon).", "levels of the glass in the DFT code, once with HSE06 and twice with dielectric-dependent PBE0, 6 runs (108 atoms): 236 to 320 s each on 16 vCPUs (AMD EPYC).", "melt and quench of the insulator on the channel with PET-MAD, 10 runs (293 atoms): 756 to 1,630 s each on 16 vCPUs (AMD EPYC, Intel Xeon).", "r²SCAN relaxation of the stack in the DFT code, 10 runs (383 atoms): 380 to 723 s each on 16 vCPUs (AMD EPYC, Intel Xeon)."]}